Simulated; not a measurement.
{"formula": "Eu(SeO3)Br", "space_group": "Pnma", "property": "refractive index and optical absorption", "method": {"name": "r²SCAN by independent particles, moved to HSE06's gap, without excitons, local fields, phonons or spin–orbit coupling", "program": "dft", "known_error": "We have no test on magnets, and in our tests on 54 other crystals with direct gaps over 1.2 eV, it missed the refractive index measured below the gap by 3% on average."}, "notes": ["Spin–orbit coupling, which is left out, splits a partly filled f shell, and may change the gap and this spectrum markedly.", "The onsets share the error of HSE06's gap. We have no test on trivalent europium, whose empty 4f level may set the gap, and in our tests on three chalcogenides of divalent europium, whose gaps start from 4f levels, HSE06 was 1 to 1.5 eV narrower than the measured gap.", "The remaining notes are on the crystal's structure and ground state.", "r²SCAN puts Eu's filled 4f levels too high, which narrows the gap of a compound of divalent Eu or closes it, and its volume can be 5% too small. It also binds trivalent Eu too weakly, by about 0.6 eV for each Eu atom beyond its usual error, in our test against measurement.", "Beside the open 4f shell of trivalent Ce, Eu or Yb, the gap in r²SCAN usually opens at the 4f levels, and was 4 to 8 times too narrow in our tests on five oxides.", "r²SCAN can choose the wrong magnetic order, or give one to a crystal that really has none."], "caution": "Some of these results are doubtful; see the notes after them.", "values": {"refractive_index_at_long_wavelengths": 1.98, "electronic_permittivity": 3.9, "refractive_index_at_589_nm": 2.42, "refractive_index_at_589_nm_by_polarisation": {"along a": 2.47, "along b": 2.16, "along c": 2.6}, "birefringence_at_long_wavelengths": 0.211, "birefringence_at_589_nm": 0.469, "abbe_number": null, "onset_of_direct_absorption_at_1_per_μm_eV": 2.27, "onset_above_band_gap_eV": 0.01, "onset_of_direct_absorption_at_10_per_μm_eV": 2.28, "direct_absorption_at_589_nm_per_μm": 0, "efficiency_of_an_ideal_solar_cell_0.5_μm_thick_by_direct_absorption_percent": 17.1}, "structure": {"cell": {"a": 7.508, "b": 7.079, "c": 9.171}, "sites": [["Eu", "4c", 0.1126, 0.25, 0.0295], ["Se", "4c", 0.2222, 0.25, 0.6352], ["Br", "4c", 0.4644, 0.25, 0.1737], ["O", "4c", 0.2612, 0.25, 0.8156], ["O", "8d", 0.1368, 0.575, 0.0738]], "relaxed_in": "r²SCAN", "starting_structure": "a guess, made by putting other elements into another crystal's structure, and relaxing or resizing it with learned potentials"}, "ground_state": {"method": "r²SCAN", "program": "dft", "energy_above_hull_meV_per_atom": 0, "magnetic_order": "antiferromagnetic", "kind_of_order_is_decided_in_this_method": false}, "notes_on_the_results": {"notes": ["Every transition is moved up by 1.86 eV, which makes the least direct gap 2.27 eV, as in HSE06. That is also its band gap, to within 0.02 eV.", "The transition across r²SCAN's least direct gap is forbidden or nearly so: its Kane energy 2|p|²/m is under 0.01 eV. No transition at that point up to 3.0 eV higher has a mean Kane energy of 1 eV. But absorption is strong just above that gap, so the transition across the least direct gap doesn't describe the edge.", "Up to 9 eV, the mean ε₂, smoothed by 0.1 eV, has peaks of 4.7 at 2.4 eV, 0.87 at 4.2 eV and 3.9 at 7.7 eV.", "The mean index doesn't rise from 656 nm to 486, where it is 2.21 and 1.81, so it has no Abbe number.", "Sunlight (AM1.5G) offers 9.6 mA/cm² above the band gap of 2.26 eV, of which a film 500 nm thick on a mirror, with no reflection at its front, absorbs 9.5. With only the radiative loss of a perfect absorber with that gap, a film's efficiency would be 17.1%. That is as uncertain as the absorption near the edge.", "The shift exceeds the gap that it corrects, so the strength of the absorption near the edge is uncertain. Where that absorption is strong, the index is uncertain too, even at long wavelengths. In a magnet one shift for all transitions is crude, and those within an ion's own shell, which colour many such crystals, are missing. Its magnetic order, with its orbitals, has less symmetry than the given structure, and so adds to any difference between polarisations. Domains, or warmth, would average that part out. Local fields, which are strong in a molecule or a molecular ion, would lower the index most along its bonds, and can halve the birefringence. r²SCAN misplaces the f levels of Eu, so the transitions from or to them are unreliable.", "The order of its spins splits polarisations that the given structure makes alike, so the spread of the onsets is unsure, and the birefringence may owe something to that order.", "The remaining notes are on the crystal's structure and ground state.", "Its Eu has a moment of about 6 μB, which marks it as trivalent, or nearly so. The real trivalent ion has no moment in its ground state, since its orbital moment, which is left out here, cancels its spin. r²SCAN also puts its one empty majority-spin 4f level at or just above the Fermi level, which closes any real gap or makes it far too narrow.", "The magnetic order is undecided, since the states that were compared may fill their orbitals differently.", "In its magnetic order, a distortion strains the crystal by up to 0.2% and shifts atoms by up to 0.03 Å, which is averaged out in the structure that is given."]}, "run_times": {"this_property": ["HSE06 single point with band energies (48 atoms, 9 k-points, bands at 2 k-points, spin-polarised): 2.3 min on 32 vCPUs (Intel Xeon).", "r²SCAN single point with independent-particle optics (48 atoms, 48 k-points, 12-point k-mesh for the optics, 514 bands, k·p interpolation between the k-points, spin-polarised): 5.4 min on 16 vCPUs (Intel Xeon).", "r²SCAN single point with independent-particle optics (48 atoms, 48 k-points, 1 k-point for the optics, 154 empty bands, spin-polarised): 7.9 min on 16 vCPUs (Intel Xeon).", "Together these used 4.8 vCPU-hours."]}}